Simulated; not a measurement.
{"formula": "CaP", "space_group": "P-62m", "property": "refractive index and optical absorption", "method": {"name": "r²SCAN by independent particles, moved to HSE06's gap, without excitons, local fields, phonons or spin–orbit coupling", "program": "dft", "known_error": "In our tests on 54 crystals with direct gaps over 1.2 eV, it missed the refractive index measured below the gap by 3% on average, while Abbe numbers were about a quarter too high, and absorption near the edge was often only half the measured."}, "notes": ["Local fields, which are strong in a molecule or a molecular ion, would lower the index most along its bonds, and can halve the birefringence.", "The onsets share the error of HSE06's gap. In our tests on 150 semiconductors to which it gave 1 to 4 eV, HSE06 missed the measured gap by 0.3 eV on average, and was up to about 1 eV too narrow in ionic ones.", "Coordinates of k are in the reciprocal axes of the conventional cell."], "caution": "Some of these results are doubtful; see the notes after them.", "values": {"refractive_index_at_long_wavelengths": 2.71, "electronic_permittivity": 7.33, "refractive_index_at_589_nm": 3.15, "refractive_index_at_589_nm_by_polarisation": {"across c": 2.82, "along c": 3.72}, "birefringence_at_long_wavelengths": 0.589, "birefringence_at_589_nm": 0.898, "abbe_number": null, "onset_of_direct_absorption_at_1_per_μm_eV": 1.86, "onset_above_band_gap_eV": 0.85, "onset_of_direct_absorption_at_10_per_μm_eV": 2.47, "direct_absorption_at_589_nm_per_μm": 1.7, "efficiency_of_an_ideal_solar_cell_0.5_μm_thick_by_direct_absorption_percent": 10.8}, "structure": {"cell": {"a": 7.636, "c": 5.725}, "sites": [["Ca", "3f", 0.3083, 0, 0], ["Ca", "3g", 0.6428, 0, 0.5], ["P", "2e", 0, 0, 0.3042], ["P", "4h", "1/3", "2/3", 0.2008]], "relaxed_in": "r²SCAN", "starting_structure": "a calculated one from the Materials Project"}, "ground_state": {"method": "r²SCAN", "program": "dft", "energy_above_hull_meV_per_atom": 0, "magnetic_order": "none"}, "notes_on_the_results": {"notes": ["Every transition is moved up by 0.38 eV, which makes the least direct gap 1.74 eV, as in HSE06. The band gap in HSE06 is 1.00 eV, and without phonons nothing is absorbed between the two.", "The transition across r²SCAN's least direct gap, at a point near k = (0.33, 0, 0), is forbidden or nearly so: its Kane energy 2|p|²/m is under 0.01 eV. The first transition at that point whose mean Kane energy is 1 eV or more lies 0.77 eV higher.", "Some polarisation reaches 1 per μm at 1.83 eV, and at 2.13 eV all of them do, a spread of 0.30 eV. By axis, it is first reached at 2.13 eV across c and 1.83 eV along c.", "Up to 9 eV, the mean ε₂, smoothed, has peaks of 5.6 at 2.7 eV, 13 at 4.0 eV, 9.2 at 5.9 eV and 6.0 at 7.7 eV.", "Light of 589 nm lies above the direct gap, so the index there is the real part of a complex one, which we haven't tested and which can change fast with the wavelength. The mean index rises by 0.4980 from 656 to 486 nm, for an Abbe number of 4.3, which doesn't count, since the crystal absorbs at or near those wavelengths.", "Sunlight (AM1.5G) offers 48.1 mA/cm² above the band gap of 1.00 eV, of which a film 500 nm thick on a mirror, with no reflection at its front, absorbs 17.1. With only the radiative loss of a perfect absorber with that gap, a film's efficiency would be 10.8%. That counts only direct absorption. With so indirect a gap a real film also absorbs with a phonon's help, as silicon does, and could be far more efficient.", "The remaining notes are on the crystal's structure and ground state.", "At its size, the gap in r²SCAN is typically 20 to 40% too narrow, by our tests, and can be under half the real one."]}, "run_times": {"this_property": ["HSE06 single point with band energies (12 atoms, 80 k-points, bands at 2 k-points): 2.4 min on 16 vCPUs (AMD EPYC).", "r²SCAN single point with independent-particle optics, 2 runs (12 atoms, 150 k-points): 40 s (1 k-point for the optics, 49 empty bands) and 9.4 min (84 empty bands) on 4 vCPUs (AMD EPYC).", "Together these used 79 vCPU-minutes."]}}